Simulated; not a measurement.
{"step": "Ru(cyclo[CH2CHCHCHCHCH])* → Ru* + cyclo[CH2CHCHCHCHCH]*", "face": "RuAl(100)", "about": "Part of a network of reactions for the thermal atomic layer deposition of RuAl on itself. The slab was cut from the crystal at rev-vdW-DF2's lattice (a = 2.993 Å), and is 8.8 Å thick, with its lowest 57% of atoms held and Al outermost. In rev-vdW-DF2 it had the lowest surface energy of 8 endings of 5 low-index faces that aren't polar, each in its smallest cell, at chemical potentials midway between those of the film's equilibria with its two neighbouring solids. In rev-vdW-DF2's tests of this slab with Cl, CO and an adatom, a finer k-mesh than the energies' moved an energy of adsorption by up to 0.02 eV (0.9%), a wider cell (where the site was the same) by 0.02 eV (0.9%), and more held layers by 0.02 eV (1.2%), where the percentages are of those energies' mean size.", "method": "Plane-wave PAW DFT in our DFT code. rev-vdW-DF2 made the structures and vibrations, from starts that learned potentials proposed, and r²SCAN+rVV10, optB88-vdW and RPBE are single points on those structures. optB88-vdW is close kin to rev-vdW-DF2, so their agreement shows little, and RPBE has no dispersion, so it binds large fragments too weakly. A star marks what is adsorbed. Each fragment is alone in its cell on a clean face, where a film that grows is crowded and rough. Energies are electronic, with no zero-point energy unless they say so. The slab is Al48Ru36, with its lowest 48 atoms held, in a cell of 1.07 nm² by 25 Å, with a dipole correction. Its k-mesh is 2×2 shifted for structures and 3×3 for energies, which are extrapolated from a Gaussian smearing of 0.2 eV. Each energy had a search for lower electronic states. rev-vdW-DF2's also tested for a magnet, and the other methods have spin only where it found one. Wavenumbers are with the slab held still, so by the reduced mass the stretch of a bond to one of its atoms is too low, by up to about half where that atom is much the lighter. Reactants and products are each at their lowest found, and apart, from runs that aren't among those timed here. Atoms count as bonded within 1.22 times the sum of their covalent radii plus 0.1 Å, and hollows of different stacking aren't told apart.", "search": "The learned potential PET-MAD began 32 scans, and refined the lowest. Another learned potential climbed from 32 copies of the lowest tops. DFT tried 1 of the lowest paths, and a lower one may exist. Moves between sites and conformers are taken to be faster than the step. One calculator jumped between all these structures, which is the likely cause of any warning on its trajectory's energy.", "known_errors": ["Against 15 barriers of small molecules on Ru, Rh, Ir and NiAl, derived from measurements (three are those of functionals that match molecular beams, one of them RPBE), the mean absolute error was 0.41 eV (46% of the mean size) in rev-vdW-DF2, 0.50 (55%) in r²SCAN+rVV10, 0.35 (39%) in optB88-vdW and 0.16 (18%) in RPBE. On average rev-vdW-DF2 put the 7 from the gas 0.56 eV (77%) too low, the 5 splittings on the surface 0.29 eV (31%) too low and the 3 recombinations 0.28 eV (22%) too high. In rev-vdW-DF2, 29 differences between them of over 0.2 eV (0.87 on average) were 58% off, and 86% had the right sign. So rev-vdW-DF2 missed our pass mark (0.2 eV and 25%, with differences under 50% off and 85% right in sign). RPBE met it. Trends between faces are barely tested. No measured case had a halogen, a precursor or a large ligand, or was on Mo or a silicide.", "In all 26 whole reactions that were checked against tabulated enthalpies (of metal halides, carbonyls and RuO₄), all four methods put the way from the gaseous precursor to the film too far uphill, by a mean 1.6 to 1.9 eV a molecule (47% to 57% of the mean size). Their spread doesn't show this error, and how it's shared among the steps is unknown.", "A random 162 steps were searched again on PET-MAD alone, about three times as hard and from another seed. In rev-vdW-DF2 its top was over 0.1 eV lower (about 14% of a typical barrier) in 24, and that much higher in 11. Only 10 of the lower ones were converged saddles that lead to the products, and those were at most 0.5 eV lower.", "As a test of the program alone, VASP made r²SCAN+rVV10 single points on the same structures for 1099 steps of smaller fragments without spin. Its barriers differed from our DFT code's by a mean 0.004 eV (0.6% of their mean size), and by at most 0.03."], "outcome": "The top is a saddle that was converged on DFT's forces, with a negative curvature along its mode. DFT relaxations from its two sides gave the structures before and after it. Those could stop at 0.05 eV/Å, so either may be a shelf and no true minimum. It's the highest point of a path of several stages, not all of which DFT followed.", "top_above_the_reactants_eV": {"rev-vdW-DF2": 2.27, "r²SCAN+rVV10": 2.57, "optB88-vdW": 2.06, "RPBE": 2.39, "range": "0.51 eV, 22% of their mean size (0.51 eV without RPBE)"}, "reaction_energy_eV": {"rev-vdW-DF2": 0.8, "r²SCAN+rVV10": 1.2, "optB88-vdW": 0.59, "RPBE": 0.79, "range": "0.61 eV, 72% of their mean size (0.61 eV without RPBE)", "signs": "agree"}, "rates": {"about": "By transition-state theory, at kT/h over the highest in free energy of the top and the two sides, with no tunnelling, diffusion or count of equivalent paths. Where two fragments meet, a constant is per site, and is to be multiplied by both coverages. The adsorbate's atoms vibrate harmonically on a rigid slab, with imaginary modes and those under 50 cm⁻¹ raised to that, which understates the entropy of what is loosely bound.", "°C": [200, 300, 400], "forward": {"rev-vdW-DF2_zero_point_change_to_the_top_eV": -0.08, "rev-vdW-DF2_prefactor_over_the_top_at_300_°C_per_s": "1.7e+11", "log10_rate_constant_per_s": {"rev-vdW-DF2": [-12.1, -8.0, -5.1], "r²SCAN+rVV10": [-15.3, -10.7, -7.4], "optB88-vdW": [-9.8, -6.2, -3.6], "RPBE": [-13.4, -9.1, -6.1], "range": [5.5, 4.5, 3.8], "range_without_RPBE": [5.5, 4.5, 3.8]}}, "backward": {"rev-vdW-DF2_zero_point_change_to_the_top_eV": -0.03, "rev-vdW-DF2_prefactor_over_the_top_at_300_°C_per_s": "1.9e+12", "log10_rate_constant_per_s": {"rev-vdW-DF2": [-3.0, -0.4, 1.5], "r²SCAN+rVV10": [-2.0, 0.5, 2.3], "optB88-vdW": [-3.1, -0.4, 1.5], "RPBE": [-4.5, -1.6, 0.5], "range": [2.5, 2.1, 1.8], "range_without_RPBE": [1.1, 0.9, 0.8]}}}, "in_rev-vdW-DF2": {"apart": {"Ru(cyclo[CH2CHCHCHCHCH])*": "Ru to 4 Al and 1 Ru", "Ru*": "Ru to 4 Al and 1 Ru", "cyclo[CH2CHCHCHCHCH]*": "C to 1 Al (×4)"}, "along_the_path": {"before": {"eV_against_the_top_on_the_structures_mesh": -1.33, "parting_Ru1–C2_Å": 2.18, "bonded": "Ru to 4 Al and 1 Ru; C to 1 Al (×2)"}, "top": {"eV_against_the_top_on_the_structures_mesh": 0.0, "parting_Ru1–C2_Å": 3.21, "bonded": "Ru to 2 Al and 1 Ru; C to 1 Al (×4)"}, "after": {"eV_against_the_top_on_the_structures_mesh": -1.4, "parting_Ru1–C2_Å": 4.77, "bonded": "Ru to 4 Al and 1 Ru; C to 1 Al (×4)"}}, "at_the_top": {"bonds_to_the_slab_Å": {"Ru1–Al(s)": [2.29, 2.29], "Ru1–Ru(s)": [3.15], "C4–Al(s)": [2.2], "C6–Al(s)": [2.06], "C11–Al(s)": [2.06], "C13–Al(s)": [2.2]}, "own_bonds_Å": {"C2–C4": 1.42, "C4–C6": 1.53, "C6–C8": 1.54, "C8–C11": 1.54, "C2–C13": 1.41, "C11–C13": 1.53}, "bader_charge_e": -3.37, "bader_charges_e": {"Ru1": -1.22, "C2": -0.09, "C4": -0.43, "C6": -0.56, "C8": 0.05, "C11": -0.56, "C13": -0.42}, "work_function_eV": {"clean": 3.36, "with_it": 3.85}, "d_band_centre_of_the_bonded_atoms_when_clean_eV": -1.24, "largest_move_of_a_slab_atom_Å": 0.25, "wavenumbers_cm-1": "76i 117 129 149 181 182 279 292 306 411 483 498 538 605 667 728 782 814 844 875 917 929 996 1008 1015 1068 1088 1142 1177 1250 1253 1289 1347 1426 1438 2753 2824 2899 2901 2908 2989 2991", "structure_Å": "Ru1 0.00 0.00 1.59; C2 -2.58 1.72 2.42; H3 -1.68 1.12 2.70; C4 -3.80 1.04 2.21; H5 -3.85 0.03 2.65; C6 -5.09 1.86 2.17; H7 -5.87 1.31 2.72; C8 -4.85 3.24 2.83; H9 -5.77 3.85 2.76; H10 -4.64 3.09 3.91; C11 -3.68 3.98 2.17; H12 -3.47 4.92 2.72; C13 -2.42 3.11 2.21; H14 -1.51 3.55 2.65; Ru(s) -1.22 0.81 -1.19; Al(s) 0.94 1.42 0.07; Al(s) -0.95 -1.42 0.07; Al(s) -3.34 0.44 0.14; Al(s) -5.74 2.05 0.23; Al(s) -4.10 4.51 0.23; Al(s) -1.69 2.91 0.14"}}, "run_times": ["a search for a fragment's poses with the learned potential PET-MAD (98 atoms): 195 s on 16 vCPUs (AMD EPYC).", "a search for a step's saddles with the learned potential PET-MAD (98 atoms): 1,419 s on 16 vCPUs (AMD EPYC).", "rev-vdW-DF2 search for a saddle and its ends in our DFT code, with the learned potential PET-MAD choosing the steps (98 atoms): 469 s on 16 vCPUs (AMD EPYC).", "rev-vdW-DF2 relaxation of a slab in our DFT code (84 atoms): 28 s on 16 vCPUs (AMD EPYC).", "rev-vdW-DF2 single point on a slab in our DFT code, with a search for lower electronic states, 3 runs (84 to 98 atoms): 19 to 249 s each on 16 vCPUs (AMD EPYC).", "r²SCAN+rVV10 single point on a slab in our DFT code, with a search for lower electronic states, 2 runs (84 to 98 atoms): 89 to 125 s each on 16 vCPUs (AMD EPYC).", "optB88-vdW single point on a slab in our DFT code, with a search for lower electronic states, 2 runs (84 to 98 atoms): 33 to 42 s each on 16 vCPUs (AMD EPYC).", "RPBE single point on a slab in our DFT code, with a search for lower electronic states, 2 runs (84 to 98 atoms): 21 to 40 s each on 16 vCPUs (AMD EPYC).", "searches for saddles and their ends with a learned potential, and not DFT (98 atoms): 21 s on one shared H100.", "rev-vdW-DF2 force constants of an adsorbate by finite differences in our DFT code, 3 runs (98 atoms): 267 to 325 s each on 16 vCPUs (AMD EPYC)."]}